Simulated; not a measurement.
{"formula": "LaVI5O16", "space_group": "P2_1/c", "property": "relaxed structure and ground state", "method": {"name": "PBEsol", "program": "dft", "in_general": "The crystal is relaxed with density functional theory in a plane-wave PAW code, using PBEsol, a GGA functional, with spin. DFT starts from a learned potential's guess (PET-MAD or PET-OMat) where that lies near the starting structure, and from the starting structure too where the guess goes far. A few collinear magnetic orders are tried wherever a moment survives, and the relaxation keeps the starting symmetry unless such an order lowers it. All this is at 0 K, for perfectly ordered crystals, without zero-point energy, spin–orbit coupling, a Hubbard U or long-range dispersion forces."}, "caution": "Some of these results are doubtful; see the notes after them.", "structure": {"cell": {"a": 7.392, "b": 18.001, "c": 12.53, "beta": 124.26}, "sites": [["La", "4e", 0.0155, 0.2346, 0.2603], ["V", "4e", 0.4967, 0.5015, 0.7681], ["I", "4e", 0.0206, 0.504, 0.2446], ["I", "4e", 0.1211, 0.6317, 0.5494], ["I", "4e", 0.3252, 0.322, 0.1011], ["I", "4e", 0.3377, 0.6632, 0.0663], ["I", "4e", 0.4665, 0.1225, 0.0662], ["O", "4e", -0.0072, 0.0945, 0.1955], ["O", "4e", 0.0478, 0.1762, 0.4521], ["O", "4e", 0.1046, 0.0554, 0.8825], ["O", "4e", 0.1632, 0.6565, 0.8915], ["O", "4e", 0.2116, 0.7009, 0.4796], ["O", "4e", 0.2199, 0.6827, 0.6977], ["O", "4e", 0.2532, 0.1961, 0.981], ["O", "4e", 0.2757, 0.2245, 0.7115], ["O", "4e", 0.2953, 0.0786, 0.6317], ["O", "4e", 0.3187, 0.522, 0.3039], ["O", "4e", 0.3154, 0.5612, 0.0859], ["O", "4e", 0.3032, 0.5145, 0.7949], ["O", "4e", 0.348, 0.0877, 0.1535], ["O", "4e", 0.3422, 0.6856, 0.3054], ["O", "4e", 0.3562, 0.5692, 0.6102], ["O", "4e", 0.3961, 0.1665, 0.4137]], "relaxed_in": "PBEsol", "starting_structure": "a measured one from the Crystallography Open Database", "before_relaxation": {"space_group": "P2_1/c", "cell": {"a": 7.562, "b": 18.102, "c": 12.624, "beta": 124.26}, "sites": [["La", "4e", 0.0119, 0.2338, 0.2602], ["V", "4e", 0.4961, 0.5013, 0.7682], ["I", "4e", 0.0297, 0.5051, 0.2408], ["I", "4e", 0.1288, 0.6293, 0.5518], ["I", "4e", 0.3129, 0.3264, 0.1024], ["I", "4e", 0.3457, 0.6629, 0.0658], ["I", "4e", 0.4579, 0.1247, 0.0631], ["O", "4e", 0.0091, 0.0928, 0.2105], ["O", "4e", 0.0487, 0.1763, 0.4525], ["O", "4e", 0.0943, 0.0515, 0.8741], ["O", "4e", 0.1725, 0.6612, 0.8931], ["O", "4e", 0.2021, 0.6964, 0.4763], ["O", "4e", 0.2177, 0.6822, 0.6935], ["O", "4e", 0.25, 0.1943, 0.9741], ["O", "4e", 0.267, 0.2214, 0.7094], ["O", "4e", 0.2819, 0.0786, 0.6346], ["O", "4e", 0.3116, 0.5223, 0.3], ["O", "4e", 0.318, 0.5646, 0.0859], ["O", "4e", 0.3306, 0.5186, 0.8061], ["O", "4e", 0.3479, 0.0881, 0.1507], ["O", "4e", 0.3518, 0.6863, 0.3128], ["O", "4e", 0.359, 0.57, 0.6107], ["O", "4e", 0.3959, 0.1667, 0.412]]}}, "values": {"volume_Å3_per_atom": 14.98, "density_g_per_cm3": 5.21, "formation_energy_eV_per_atom": -1.023, "band_gap_eV": 0.57, "least_direct_gap_eV": 0.57, "magnetic_order": "ferromagnetic", "net_spin_moment_μB_per_formula_unit": 1.0, "largest_atomic_spin_moment_μB": 0.64}, "measured": ["The calculation began from the structure of COD 7026263 (Sun et al., Dalton Transactions, 2010, doi:10.1039/c0dt00305k)."], "notes_on_the_results": {"notes": ["Relaxed LaVI₅O₁₆: space group P2_1/c, 92 atoms in the primitive cell, 14.98 Å³ per atom, 5.21 g/cm³", "Neighbours: La has 9 O at 2.44 to 2.65 Å. V has 6 O (1 at 1.66 and 5 at 1.92 to 2.06 Å) [VO₆ octahedron, uneven bonds, angles 76 to 103°]. I1 has 4 O (2 at 1.82, 1 at 1.92 and 1 at 2.18 Å). I2, I3 and I4 have 3 O at 1.82 to 1.87 Å [IO₃ trigonal pyramid]. I5 has 4 O (3 at 1.82 to 1.87 and 1 at 2.35 Å) [IO₃ trigonal pyramid]. O1, O2, O4, O5, O6, O7, O8, O14 and O16 have 1 I at 1.82 to 1.87 Å and 1 La at 2.44 to 2.65 Å. O3 has 1 I at 1.82 Å. O9, O11, O13 and O15 have 1 I at 1.84 to 1.87 Å and 1 V at 1.92 to 2.04 Å (I–O–V 116 to 133°). O10 has 2 I at 1.92 and 2.35 Å and 1 V at 2.06 Å. O12 has 1 V at 1.66 Å and 1 I at 2.18 Å (V–O–I 153°).", "DFT ends in this structure both from the starting structure and from a learned potential's guess.", "Formation energy: −1.023 eV per atom, from double hcp La (space group P6_3/mmc), bcc V (space group Im-3m), solid I₂ (space group Cmce) and O₂ molecules.", "Magnetism: undecided, since a doubled cell would be over our limit of 160 atoms, and so no order that alternates from cell to cell was tried. The results here are for the lowest order that was found without doubling the cell, which is ferromagnetic, with a net moment of 1.00 μB per formula unit (μ₀M = 0.034 T). There too, the lowest states are too close to rank with confidence. The moments within atomic spheres, whose radii are about 0.4 of each atom's shortest bond and so grow with it, are V 0.64, O12 −0.06 μB.", "This is the lowest state found from six collinear starts. On the structure relaxed from parallel spins, rougher runs with fewer k-points give the states these energies in meV per V, by the share of V–V pairs that are opposed: parallel, 0; none at 5.78 Å and all at 9.01 Å, +0.2; half at 5.78 Å and half at 9.01 Å, +0.4; all at 5.78 Å and all at 9.01 Å, +0.7. With the full k-points, and relaxed only where that promised a gain, the best other state lies 0.2 meV per V higher. The list leaves out further states, from +0.8 up.", "Band gap (PBEsol): 0.57 eV, direct, at the zone-boundary point k = (0.5, 0, 0). Both edges belong to the majority spin. The valence bands are as high at a point near k = (0.31, 0, −0.47), to within 0.01 eV. Here k is in the reciprocal axes of the conventional cell."]}, "run_times": {"this_calculation": ["The learned potential PET-OMat, first guess at the structure, which DFT may not use (92 atoms): 17 s on 4 vCPUs (Intel Xeon).", "PBEsol single point, 13 runs (92 atoms): from 27 s (12 k-points, light settings) to 6.3 min (36 k-points, spin-polarised) on 16 vCPUs (Intel Xeon), summing to 27 min.", "PBEsol relaxation, 2 runs (92 atoms, spin-polarised, 10 steps): 2.6 min (6 k-points) and 3.9 min (18 k-points) on 16 vCPUs (Intel Xeon).", "PBEsol single point with band energies, 2 runs (92 atoms, 36 k-points, spin-polarised): 2.9 min (bands at 36 k-points) and 5.2 min (bands at 89 k-points) on 16 vCPUs (Intel Xeon).", "Together these used 11 vCPU-hours."]}}